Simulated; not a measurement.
{"formula": "Na2BaUF8", "space_group": "P1", "property": "band gap", "method": {"name": "HSE06, without phonons or spin–orbit coupling", "program": "dft", "known_error": "We have no test on such magnets, and in our tests on four magnetic dioxides of actinides HSE06 missed the measured gap by 0.3 eV on average."}, "notes": ["The least direct gap is taken within one spin.", "Spin–orbit coupling, which is left out, splits a partly filled f shell, and may change this gap markedly.", "Coordinates of k are in the reciprocal axes of the conventional cell.", "The remaining notes are on the crystal's structure and ground state.", "The ground state's moments on uranium are the spins alone, without the orbital moments that spin–orbit coupling brings. The real moments on uranium, and their order, may be quite different, or they may vanish.", "An order of f orbitals can distort a crystal far more here than it really does.", "r²SCAN+U can choose the wrong magnetic order, or give one to a crystal that really has none."], "caution": "The crystal's structure or ground state is in some doubt; see the notes after the results.", "values": {"band_gap_eV": 3.5, "gap_type": "indirect, but nearly direct", "valence_top_at": "zone-boundary point k = (0, 0.5, 0)", "conduction_bottom_at": "zone-boundary point k = (0.5, −0.5, 0)", "least_direct_gap_eV": 3.51, "least_direct_gap_at": "zone-boundary point k = (0, 0.5, 0)", "band_gap_with_spin_orbit_eV": null, "sizes_of_the_largest_moments_within_atomic_spheres_μB": {"U": 1.7}}, "structure": {"cell": {"a": 5.619, "b": 5.837, "c": 6.994, "alpha": 111.88, "beta": 110.1, "gamma": 97.14}, "sites": [["Na", "1a", 0, 0, 0], ["Na", "1a", 0.3185, 0.8194, 0.6431], ["Ba", "1a", 0.5354, 0.5371, 0.0808], ["U", "1a", 0.7787, 0.2776, 0.5594], ["F", "1a", 0.1202, 0.1357, 0.7405], ["F", "1a", 0.1283, 0.6437, 0.851], ["F", "1a", 0.4138, 0.2509, 0.2611], ["F", "1a", 0.4805, 0.8939, 0.4169], ["F", "1a", 0.6106, 0.5906, 0.7342], ["F", "1a", 0.7203, 0.2029, 0.854], ["F", "1a", 0.8535, 0.0087, 0.2706], ["F", "1a", 0.9237, 0.5268, 0.418]], "relaxed_in": "r²SCAN+U (U = 1 eV on uranium)", "starting_structure": "a calculated one from the Alexandria database"}, "ground_state": {"method": "r²SCAN+U", "program": "dft", "energy_above_hull_meV_per_atom": 21, "band_gap_eV": 1.88, "band_gap_with_spin_orbit_eV": 1.76, "magnetic_order": "ferromagnetic", "kind_of_order_is_decided_in_this_method": false}, "notes_on_the_results": {"notes": ["Both edges belong to the majority spin.", "HSE06 with spin–orbit coupling isn't set up here for magnets. The change that the coupling makes in r²SCAN+U would leave a gap of 3.38 eV, but what it does to this partly filled shell there needn't hold in HSE06.", "The remaining notes are on the crystal's structure and ground state.", "The crystal's relaxation moved far from the starting structure.", "The crystal's structure is within 0.1 Å of space group C2.", "The crystal's relaxation began in space group I-4 with 12 atoms in the primitive cell, and didn't keep that symmetry.", "The magnetic order is undecided, since the lowest states are too close to rank with confidence."]}, "run_times": {"this_property": ["HSE06 single point with band energies, 2 runs (12 atoms, 45 k-points, bands at 10 k-points, spin-polarised): 7.1 to 7.8 min each on 16 vCPUs (Intel Xeon).", "PBEsol+U single point, 2 runs (12 atoms, 18 k-points, spin-polarised): 27 to 79 s each on 4 vCPUs (Intel Xeon).", "PBEsol+U search for the lowest filling of the orbitals (12 atoms, 18 k-points, spin-polarised, light settings): 1.7 min on 4 vCPUs (Intel Xeon).", "Together these used 4.2 vCPU-hours."]}}